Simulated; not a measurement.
{"formula": "CdCO3", "space_group": "R-3c", "property": "relaxed structure and ground state", "method": {"name": "rev-vdW-DF2", "program": "VASP 6.6.1", "in_general": "The crystal is relaxed with density functional theory in VASP, a plane-wave PAW code, using rev-vdW-DF2, a nonlocal van der Waals functional, with spin. DFT starts from a learned potential's guess (PET-MAD or PET-OMat) where that lies near the starting structure, and from the starting structure too where the guess goes far. A few collinear magnetic orders are tried wherever a moment survives, and the relaxation keeps the starting symmetry unless such an order lowers it. All this is at 0 K, for perfectly ordered crystals, without zero-point energy, spin–orbit coupling or a Hubbard U. VASP gives the energies, forces and stresses, and our own optimiser moves the atoms and the cell, with the stress corrected for the finite cutoff."}, "structure": {"cell": {"a": 4.978, "c": 16.221}, "sites": [["Cd", "6b", 0, 0, 0], ["C", "6a", 0, 0, 0.25], ["O", "18e", 0.2602, 0, 0.25]], "relaxed_in": "rev-vdW-DF2", "starting_structure": "a measured one from the Crystallography Open Database", "before_relaxation": {"space_group": "R-3c", "cell": {"a": 4.92, "c": 16.298}, "sites": [["Cd", "6b", 0, 0, 0], ["C", "6a", 0, 0, 0.25], ["O", "18e", 0.2614, 0, 0.25]]}}, "values": {"volume_Å3_per_atom": 11.6, "density_g_per_cm3": 4.94, "formation_energy_eV_per_atom": -1.445, "band_gap_eV": 2.77, "least_direct_gap_eV": 3.7, "magnetic_order": "none"}, "measured": ["Measured at an unlisted temperature: a = 4.920 Å and c = 16.298 Å (American Mineralogist 46, 1283, 1961; COD 9000100). The relaxed volume is 1.9% larger. In the measured cell, the relaxed fractional coordinates put every atom within 0.01 Å of its measured place."], "notes_on_the_results": {"notes": ["Relaxed CdCO₃: space group R-3c, 10 atoms in the primitive cell, 11.60 Å³ per atom, 4.94 g/cm³", "Neighbours: Cd has 6 O at 2.31 Å [CdO₆ octahedron]. C has 3 O at 1.29 Å. O has 1 C at 1.29 Å and 2 Cd at 2.31 Å. The shortest Cd–Cd distance is 3.95 Å.", "Formation energy: −1.445 eV per atom, from hcp Cd (space group P6_3/mmc), graphite (space group P6_3/mmc) and O₂ molecules.", "Magnetism: no moments survive from a start with parallel spins.", "Band gap (rev-vdW-DF2): 2.77 eV, indirect, from the zone-boundary point k = (0, 0.5, 1) to Γ. The least direct gap is 3.70 eV, at Γ. Here k is in the reciprocal axes of the conventional cell."]}, "run_times": {"this_calculation": ["VASP, rev-vdW-DF2 single point, 2 runs (10 atoms): 36 s (50 k-points, spin-polarised, light settings) and 44 s (196 k-points) on 16 vCPUs (AMD EPYC).", "The learned potential PET-OMat, finite-difference Hessian to precondition DFT's relaxation (10 atoms): 5 s on 4 vCPUs (AMD EPYC).", "VASP, rev-vdW-DF2 relaxation (10 atoms, 50 k-points, 3 steps): 49 s on 16 vCPUs (AMD EPYC).", "VASP, rev-vdW-DF2 single point with band energies (10 atoms, 108 k-points, bands at 130 k-points): 1.7 min on 16 vCPUs (AMD EPYC).", "Together these used 62 vCPU-minutes."]}}